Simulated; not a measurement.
{"formula": "ZnAu2Br4", "space_group": "I-42m", "property": "refractive index and optical absorption", "method": {"name": "r²SCAN+rVV10 by independent particles, moved to HSE06's gap, without excitons, local fields, phonons or spin–orbit coupling", "program": "dft", "known_error": "In our tests on 54 crystals with direct gaps over 1.2 eV, it missed the refractive index measured below the gap by 3% on average, while Abbe numbers were about a quarter too high, and absorption near the edge was often only half the measured."}, "notes": ["If p, d or f levels of Au form a band edge, spin–orbit coupling mixes them, which can shrink the spread between polarisations.", "The onsets share the error of HSE06's gap. In our tests on 31 oxides and halides of Zn, Cd, Ga, In, Ge, Sn or Sb, HSE06's gap was nearly always narrower than the measured one, by 0.55 eV on average.", "The remaining notes are on the crystal's structure and ground state.", "With spin–orbit coupling a gap in r²SCAN+rVV10 is usually too narrow, so it needn't be nearer the real one than the gap without."], "caution": "Some of these results are doubtful; see the notes after them.", "values": {"refractive_index_at_long_wavelengths": 2.16, "electronic_permittivity": 4.66, "refractive_index_at_589_nm": 2.34, "refractive_index_at_589_nm_by_polarisation": {"across c": 2.34, "along c": 2.35}, "birefringence_at_long_wavelengths": 0.029, "birefringence_at_589_nm": 0.009, "abbe_number": null, "onset_of_direct_absorption_at_1_per_μm_eV": 1.92, "onset_above_band_gap_eV": 0.02, "onset_of_direct_absorption_at_10_per_μm_eV": 3.63, "direct_absorption_at_589_nm_per_μm": 3.0, "efficiency_of_an_ideal_solar_cell_0.5_μm_thick_by_direct_absorption_percent": 23.7}, "structure": {"cell": {"a": 5.813, "c": 11.652}, "sites": [["Au", "4d", 0, 0.5, 0.25], ["Zn", "2a", 0, 0, 0], ["Br", "8i", 0.2538, 0.2538, 0.1054]], "relaxed_in": "r²SCAN+rVV10", "starting_structure": "a guess, made by putting other elements into a structure that a learned potential had relaxed, and scaling its cell"}, "ground_state": {"method": "r²SCAN+rVV10", "program": "dft", "energy_above_hull_meV_per_atom": 200, "magnetic_order": "none"}, "notes_on_the_results": {"notes": ["Every transition is moved up by 0.90 eV, which makes the least direct gap 1.89 eV, as in HSE06. That is also its band gap.", "The transition across r²SCAN+rVV10's least direct gap, at Γ, is allowed: its Kane energy 2|p|²/m is 1.97 eV, as a mean over polarisations (2.9 across c and 0.00 along c). That is summed over the 2 transitions within about 0.03 eV of the lowest.", "Some polarisation reaches 1 per μm at 1.90 eV, and at 2.30 eV all of them do, a spread of 0.40 eV. By axis, it is first reached at 1.90 eV across c and 2.30 eV along c.", "Up to 9 eV, the mean ε₂, smoothed by 0.1 eV, has peaks of 2.9 at 4.1 eV and 7.9 at 8.1 eV.", "Light of 589 nm lies above the direct gap, so the index there is the real part of a complex one, which we haven't tested and which can change fast with the wavelength. The mean index doesn't rise from 656 nm to 486, where it is 2.37 and 2.33, so it has no Abbe number.", "Sunlight (AM1.5G) offers 17.1 mA/cm² above the band gap of 1.89 eV, of which a film 500 nm thick on a mirror, with no reflection at its front, absorbs 16.1. With only the radiative loss of a perfect absorber with that gap, a film's efficiency would be 23.7%.", "Spin–orbit coupling, which is left out, narrows the least direct gap by 0.11 eV, and may move the onsets by as much.", "The remaining notes are on the crystal's structure and ground state.", "In our tests on compounds of Rh, Ir, Pd, Pt or Au with oxygen or a halogen, so narrow a gap in r²SCAN+rVV10 was typically 45 to 65% narrower than HSE06's, which may itself be too wide."]}, "run_times": {"this_property": ["HSE06 single point with band energies (7 atoms, 75 k-points, bands at 5 k-points): 22 s on 16 vCPUs (Intel Xeon).", "r²SCAN+rVV10 single point with independent-particle optics (7 atoms, 200 k-points, 100-point k-mesh for the optics, 75 bands, k·p interpolation between the k-points): 57 s on 4 vCPUs (Intel Xeon).", "r²SCAN+rVV10 single point with independent-particle optics (7 atoms, 200 k-points, 1 k-point for the optics, 12 empty bands): 45 s on 4 vCPUs (Intel Xeon).", "Together these used 13 vCPU-minutes."]}}